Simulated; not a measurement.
{"formula": "NiPt5Zn6", "space_group": "P2/m", "property": "plasma frequency and Fermi velocity", "method": {"name": "r²SCAN", "program": "The DFT code and BoltzTraP2 26.3.1", "known_error": "In our tests on 28 metals, its plasma frequencies missed the measured ones by 13% in the median and were mostly too high, most of all in the magnets Fe and FeSn, at 1.7 and 2.6 times the measured."}, "notes": ["BoltzTraP2 interpolated the bands from 2648 irreducible k-points. The sums over the Fermi surface are at 300 K, without spin–orbit coupling. The plasma frequency is Drude's, unscreened. All electrons are taken to have one mean free path λ, which isn't calculated. Correlations that make electrons heavier are left out."], "values": {"plasma_frequency_eV": 6.73, "rms_fermi_velocity_1e5_m_per_s": 10.0, "resistivity_times_mean_free_path_1e-16_ohm_m2": 11.7, "lowest_plasma_frequency_eV": 5.98, "highest_plasma_frequency_eV": 7.98, "resistivity_times_mean_free_path_along_best_axis_1e-16_ohm_m2": 8.59, "resistivity_times_mean_free_path_along_worst_axis_1e-16_ohm_m2": 14.4}, "structure": {"cell": {"a": 4.456, "b": 5.663, "c": 6.619, "beta": 98.04}, "sites": [["Ni", "1a", 0, 0, 0], ["Pt", "1b", 0, 0.5, 0], ["Pt", "2m", 0.3231, 0, 0.6719], ["Pt", "2n", 0.327, 0.5, 0.6653], ["Zn", "2j", 0.5, 0.2446, 0], ["Zn", "4o", 0.1722, 0.2459, 0.3276]], "relaxed_in": "r²SCAN", "starting_structure": "a calculated one from the Alexandria database"}, "ground_state": {"method": "r²SCAN", "program": "dft", "energy_above_hull_meV_per_atom": 8, "magnetic_order": "none"}, "notes_on_the_results": {"notes": ["The plasma frequency is 7.98 eV at 24° from [101], 6.03 at 2° from [10−1] and 5.98 along b, with a root mean square of 6.73. On their own k-mesh, these sums have 0.24 states per eV and atom at the Fermi level.", "The resistivity times λ is 8.59 × 10⁻¹⁶ Ω m² at 24° from [101], 14.2 at 2° from [10−1] and 14.4 along b, with a harmonic mean of 11.7."]}, "run_times": {"this_property": ["r²SCAN single point with band energies, 9 runs (12 atoms, 270 k-points): from 15 s (bands at 138 k-points) to 37 s (bands at 923 k-points) on 16 vCPUs (AMD EPYC), summing to 3.7 min.", "BoltzTraP2, band interpolation and Boltzmann transport, 4 runs (12 atoms): from 10 s (6 bands, 360 irreducible k-points) to 36 s (7 bands, 2,648 irreducible k-points) on 4 vCPUs (AMD EPYC), summing to 72 s.", "Together these used 65 vCPU-minutes."]}}